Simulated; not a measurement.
{"formula": "Sn(IO3)4", "space_group": "P-1", "property": "point defect", "of": {"defect": "S on O's site", "site": ["O", "2i", 0.1435, 0.2515, 0.8605]}, "method": {"name": "r²SCAN+rVV10 supercell at one k-point, searched from several starting structures in PBEsol, corrected for its size, and set against HSE06's band edges", "program": "VASP 6.6.1, with our DFT code for the band edges and the permittivity, and pydefect 0.10.1 for the correction"}, "notes": ["The remaining notes are on the crystal's structure and ground state.", "The gap in r²SCAN+rVV10 is typically 20 to 30% too narrow, by our tests."], "caution": "Some of these results are doubtful; see the notes after them.", "values": {"stable_charges": null, "transition_levels": null, "formation_energy_with_fermi_level_at_valence_band_top_eV": null, "formation_energy_with_fermi_level_in_mid_gap_eV": null}, "structure": {"cell": {"a": 5.054, "b": 6.196, "c": 8.338, "alpha": 88.43, "beta": 88.81, "gamma": 89.26}, "sites": [["Sn", "1a", 0, 0, 0], ["I", "2i", 0.0142, 0.2946, 0.6544], ["I", "2i", 0.4969, 0.2293, 0.2598], ["O", "2i", 0.1435, 0.2515, 0.8605], ["O", "2i", 0.1585, 0.563, 0.6209], ["O", "2i", 0.2143, 0.0563, 0.2], ["O", "2i", 0.2672, 0.1377, 0.5533], ["O", "2i", 0.3057, 0.7996, 0.9261], ["O", "2i", 0.3479, 0.4818, 0.2094]], "relaxed_in": "r²SCAN+rVV10", "starting_structure": "a measured one from the Crystallography Open Database"}, "ground_state": {"method": "r²SCAN+rVV10", "program": "our DFT code", "energy_above_hull_meV_per_atom": 4, "magnetic_order": "none"}, "notes_on_the_results": {"notes": ["Charges from +4 to −2 were calculated, in a supercell of 68 atoms whose images lie 10.3 Å apart. There, at one mean-value k-point, away from Γ, VASP relaxed 29 defect structures with PBEsol, and then, with r²SCAN+rVV10, the best at each charge that the defect held. A relaxation stops, often at its first step in the second functional, once it is predicted to gain under 4 meV more in the first or 8 meV in the second, and that gain is counted. One that runs out of steps may have up to 50 meV left. The size correction (after Kumagai and Oba) uses a static permittivity of 8.3 to 13.5 by axis. Of three sites it is on the one that is lowest at a charge of 0, by 0.24 and 0.93 eV in PBEsol. Its other charges were started only there, and on another site its levels may differ. Of the six sites that O has, only three were calculated.", "The band edges are HSE06's, by our DFT code, 4.2 eV apart. Aligned by the mean electrostatic potential, HSE06's valence-band top lies 0.60 eV below r²SCAN+rVV10's, and its conduction-band bottom 0.29 eV above r²SCAN+rVV10's, whose gap is 3.32 eV with the supercell's settings. These values leave out spin–orbit coupling, which narrows the ground state's gap by 0.04 eV. Unless it is said below, a deep level stays put while those edges move, so its depth changes by that edge's shift.", "The defect's levels aren't settled, since at a charge of +2, +1 and 0 the whole cell rearranged. Started from the same rearrangement, the perfect supercell gains nothing that matters in PBEsol, so the rearrangement is the defect's own, and reaches too far for this cell.", "The study goes on without counting those runs of the defect, so none of the numbers below is settled. That leaves no calculated state at a charge of +2, though one there may be stable. It may lie far lower, so any formation energy below may be far too high, and any charge beyond those that were calculated is a guess. As the Fermi level rises through the gap, the defect's charge goes from +4 to 0, then −2. (+4/0) isn't settled: at a charge of +3, its electron might trap itself in so polar a crystal, and no distortion that would trap it was calculated. The charge of 0 may not be stable at all, since the state at a charge of +2 may lie lower. (0/−2) lies 3.10 eV above the valence-band top and 1.11 eV below the conduction-band bottom. It takes more than one electron at once (negative U), and there the charge −1 lies 0.53 eV higher.", "At a charge of 0, it has 1 I at 2.33 Å, 1 Sn at 2.42 Å and 1 O at 2.83 Å, where O had 1 I at 1.86 Å and 1 Sn at 2.05 Å, and lies 0.6 Å off the site. At a charge of −2, it has 1 I at 2.33 Å, 1 Sn at 2.41 Å and 1 O at 2.80 Å, where O had 1 I at 1.86 Å and 1 Sn at 2.05 Å, and lies 0.5 Å off the site, and one O atom has moved 1.2 Å away from the defect's site. At a charge of +4, it has 3 O at 1.48 to 1.76 Å, where O had 1 I at 1.86 Å and 1 Sn at 2.05 Å (of which 1 Sn is now 3.17 Å away and 1 I is now 3.67 Å away), and lies 2.0 Å off the site, and one O atom has moved 3.0 Å towards the defect's site.", "Formation energy, not settled: 7.51 eV with the Fermi level in mid-gap (0.74 eV at the valence-band top and 5.29 eV at the conduction-band bottom), with chemical potentials, counted from the elements at 0 K, of −5.34 eV for S and 0.00 eV for O, in equilibrium with solid I₂O₅ from the Materials Project, solid SnO₂ from the Materials Project and solid Sn(SO₄)₂ from the Materials Project. By these energies the crystal can't form from I₂ and O₂ at 1000 K and 1 bar (−1.06 eV for I and −1.10 eV for O), so, of the growths that its competing phases allow, the one that needs the least of those gases is taken, whether or not it is the best. These energies put the crystal 4 meV per atom above its competing phases of other formulas, which is within the functional's error, so it is taken as level with them, which narrows the chemical potentials' range or fixes them.", "At a charge of +1 the defect can capture an electron from the conduction-band bottom, which frees 2.98 eV. Its luminescence isn't settled, since its levels aren't, so these numbers are only for information. The atoms then move, by 3.6 amu^½ Å in mass-weighted distance, and give 0.82 eV to phonons, so the emission peaks at 2.16 eV. Of that relaxation, 0.27 eV is the correction for the cell's size, mostly for the ions' polarisation beyond it. The motion and its forces are only those within the cell. By the forces that set off that motion, the phonons' mean energy is 46 meV, and so the Huang–Rhys factor is 18. That makes the band 0.46 eV wide at half its height in the cold, and 0.54 eV at 300 K. The two states' parabolas cross 1.4 eV up, which is the classical barrier to capture without light. Any error in HSE06's gap passes into these energies. This capture is at the level (+1/0), 1.23 eV above the valence-band top and 2.98 eV below the conduction-band bottom. That isn't among the levels above, since the state at a charge of +1 misses being stable by 0.46 eV where it comes nearest. In that state the hole traps itself. 71% of its orbital is on one S. The S's bond to I, of 2.33 Å, lengthens by 0.12 Å, and its bond to Sn, of 2.42 Å, lengthens by 0.10 Å. The S moves 0.32 Å relative to those neighbours. Another bond of 2.52 Å, between one I and one O, shortens by 0.21 Å.", "At a charge of 0 at least one starting structure didn't settle, or rearranged the whole cell, and is left out.", "These further numbers aren't settled. A state at a charge of +3 isn't counted, since this method can't put a further, loosely held hole on the same footing as the trapped first one. States at a charge of +2, +1 and 0 aren't counted, since the whole cell rearranged. If they are counted, then by r²SCAN+rVV10's own states, at +4, +3, +2, +1, 0, −1 and −2, without the trapped one, (+4/+3) lies 0.78 eV above the valence-band top, (+3/+2) lies 1.21 eV above the valence-band top, (+2/0) lies 2.00 eV above the valence-band top, (0/−2) lies 0.73 eV below the conduction-band bottom and the uncounted state at a charge of +1 misses being stable by 0.19 eV. The formation energy in mid-gap is then 6.74 eV, under the conditions of growth that favour the defect most.", "No charge more positive than +4 was calculated, though it may reach one, so a level may be missing, and the formation energy too high. At a charge of +4 it has moved so far that it is really an interstitial beside a vacancy. An electron that might trap itself beside it wasn't sought. Only the nearest neighbours are listed, so longer bonds may be left out."], "on_the_method": {"known_error": "This sort of defect wasn't checked systematically, but donors' levels deeper than 0.1 eV were 0.4 eV from measured ones on average, and anion vacancies' 0.6 eV; formation energies were 0.5 eV off for Schottky and Frenkel pairs, nearly all in halides, and a like calculation of neutral oxygen vacancies was 0.8 eV off."}}, "run_times": {"this_property": ["Our DFT code, r²SCAN single point (17 atoms, 36 k-points): 15 s on 4 vCPUs (AMD EPYC).", "Our DFT code, r²SCAN single point (17 atoms, 144 k-points): 12 s on 16 vCPUs (AMD EPYC).", "Our DFT code, r²SCAN single point with band energies, 3 runs (17 atoms, 36 k-points): from 8 s (bands at 30 k-points) to 17 s (bands at 131 k-points) on 16 vCPUs (AMD EPYC), summing to 35 s.", "Our DFT code, HSE06 single point with band energies (17 atoms, 24 k-points, bands at 5 k-points): 77 s on 16 vCPUs (AMD EPYC).", "Our DFT code, r²SCAN single point with band energies (17 atoms, 72 k-points, bands at 4 k-points): 8 s on 16 vCPUs (AMD EPYC).", "Our DFT code, r²SCAN DFPT Γ-point phonons, permittivity and Born charges with their ground state (17 atoms, 36 k-points, further k-points of its own for the field's response): 36 s on 16 vCPUs (AMD EPYC).", "pydefect, finite-size charge corrections, 33 runs: 2 to 5 s each on 4 vCPUs, summing to 80 s.", "Its runs, timed or not, include those on the perfect crystal, and any on an element, but not those behind its hull of competing phases."]}}